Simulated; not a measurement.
{"formula": "CaFe3O5", "space_group": "Cmcm", "property": "electronic permittivity and Born charges", "method": {"name": "HSE06 perturbation theory, with the ions held, on the structure from r²SCAN+U (U = 2.5 eV on Fe), in its magnetic order and averaged over that order's domains", "program": "dft", "known_error": "In our tests of HSE06 on 15 magnetic insulators, beside four in which it gave no value or didn't finish, the electronic permittivity was typically 6% from the measured one, and no crystal's mean error was much over 10%, except in two compounds of Eu, whose values were 20 and 51% too high."}, "notes": ["The indices and the reflectance, at normal incidence, hold well below the gap and above the vibrations, and the polarisability is by Clausius and Mossotti's relation. A single permittivity is a mean over directions, and the single index and the reflectance follow from the mean electronic permittivity. The principal indices are listed lowest first, and the birefringence is their spread.", "Tensors have x along a and y in the plane of a and b, and a Born tensor is that of the atom at its site's listed position, with a row for each direction of the field. An element's sites are numbered in the structure's order.", "The structure's stability wasn't tested in HSE06.", "The remaining notes are on the crystal's structure and ground state.", "In our tests on oxides, the gap in r²SCAN with a U missed measured ones by 0.5 eV on average, and was about as often too wide as too narrow.", "r²SCAN+U can choose the wrong magnetic order, or give one to a crystal that really has none."], "caution": "The crystal's structure or ground state is in some doubt; see the notes after the results.", "values": {"electronic_permittivity": 5.37, "refractive_index": 2.32, "principal_refractive_indices": [2.299, 2.314, 2.342], "birefringence": 0.043, "reflectance_below_the_gap": 0.158, "electronic_polarisability_Å3_per_formula_unit": 13.7, "electronic_permittivity_tensor": [[5.35, 0, 0], [0, 5.48, 0], [0, 0, 5.28]], "born_charges_e": [{"site": "Ca", "mean": 2.6, "tensor": [[2.39, 0, 0], [0, 2.85, 0], [0, 0, 2.54]]}, {"site": "Fe1", "mean": 2.03, "tensor": [[1.98, 0, 0], [0, 2.23, 1.28], [0, 0.56, 1.88]]}, {"site": "Fe2", "mean": 3.83, "tensor": [[4.15, 0, 0], [0, 3.34, -0.21], [0, -0.17, 3.98]]}, {"site": "O1", "mean": -2.48, "tensor": [[-1.58, 0, 0], [0, -1.99, 0], [0, 0, -3.88]]}, {"site": "O2", "mean": -2.47, "tensor": [[-2.71, 0, 0], [0, -2.65, -0.13], [0, 0.15, -2.04]]}, {"site": "O3", "mean": -2.43, "tensor": [[-2.83, 0, 0], [0, -2.24, -0.21], [0, 0.2, -2.22]]}]}, "structure": {"cell": {"a": 3.032, "b": 10.109, "c": 12.585}, "sites": [["Ca", "4c", 0, 0.4784, 0.25], ["Fe", "4a", 0, 0, 0], ["Fe", "8f", 0, 0.2669, 0.6101], ["O", "4c", 0, 0.8074, 0.25], ["O", "8f", 0, 0.0969, 0.1357], ["O", "8f", 0, 0.3486, 0.0529]], "relaxed_in": "r²SCAN+U (U = 2.5 eV on Fe)", "starting_structure": "a measured one from the Crystallography Open Database"}, "ground_state": {"method": "r²SCAN+U", "program": "dft", "energy_above_hull_meV_per_atom": 0, "magnetic_order": "antiferromagnetic"}, "notes_on_the_results": {"notes": ["The remaining notes are on the crystal's structure and ground state.", "The lowest calculated mixture of competing phases rests on the fitted energy of Fe, with which that metal's compounds are usually off by 0.1 eV for each of its atoms, and seldom by over 0.3. Alloys and other metal-rich compounds of Fe are left out in r²SCAN+U, and one of them might lower the mixture.", "In its magnetic order, a distortion shifts atoms by up to 0.01 Å, which is averaged out in the structure that is given."]}, "run_times": {"this_property": ["HSE06 single point (36 atoms, 12 k-points, spin-polarised): 14 min on 16 vCPUs (Intel Xeon).", "HSE06 DFPT permittivity and Born charges with their ground state (36 atoms, 12 k-points, spin-polarised): 34 min on 32 vCPUs (AMD EPYC).", "Together these used 22 vCPU-hours."]}}